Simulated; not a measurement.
{"formula": "K2Te3", "space_group": "Pnma", "property": "point defect", "of": {"defect": "Sb on Te's site", "site": ["Te", "4c", 0.3767, 0.25, 0.1882]}, "method": {"name": "r²SCAN+rVV10 supercell at one k-point, searched from several starting structures in PBEsol, corrected for its size, and set against HSE06's band edges", "program": "VASP 6.6.1, with our DFT code for the band edges and the permittivity, and pydefect 0.10.1 for the correction", "known_error": "Twenty-four acceptors' levels were 0.26 eV from measured ones on average, and mostly too deep; formation energies were 0.5 eV off for Schottky and Frenkel pairs, nearly all in halides, and a like calculation of neutral oxygen vacancies was 0.8 eV off."}, "notes": ["Only the nearest neighbours are listed, so longer bonds may be left out.", "The remaining notes are on the crystal's structure and ground state.", "Without spin–orbit coupling, a narrow gap in r²SCAN+rVV10 of a compound of Sb, Te, Hg or Tl can be too wide as well as too narrow."], "caution": "Some of these results are doubtful; see the notes after them.", "structure": {"cell": {"a": 15.983, "b": 10.077, "c": 4.569}, "sites": [["K", "8d", 0.1232, 0.0296, 0.2199], ["Te", "4c", 0.0169, 0.25, 0.696], ["Te", "4c", 0.2392, 0.25, 0.7915], ["Te", "4c", 0.3767, 0.25, 0.1882]], "relaxed_in": "r²SCAN+rVV10", "starting_structure": "a measured one from the Crystallography Open Database"}, "values": {"host_band_gap_eV": 1.26, "stable_charges": [0, -1], "further_charges_may_be_stable": true, "transition_levels": [{"charges": "0/-1", "above_valence_band_eV": 0.93, "below_conduction_band_eV": 0.33}], "formation_energy_with_fermi_level_at_valence_band_top_eV": {"0": 0.65, "-1": 1.58}, "formation_energy_with_fermi_level_in_mid_gap_eV": 0.65, "growth_for_these_energies": {"favours_the_defect": "most", "chemical_potentials_from_elements_at_0_K_eV": {"Sb": -0.24, "Te": -0.11}, "in_equilibrium_with": ["solid KSbTe₂ (structure by analogy)", "solid K₃SbTe₃ from the Materials Project"]}, "unpaired_electrons": {"0": 1, "-1": 0}, "capture_of_a_carrier": {"charge_before": -1, "captures": "hole", "zero_phonon_line_eV": 0.93, "relaxation_energy_eV": 0.24, "mean_phonon_energy_meV": 14, "huang_rhys_factor": 17.2, "classical_barrier_to_nonradiative_capture_eV": 0.5, "emission_peak_if_radiative_eV": 0.69, "emission_width_at_300_K_eV": 0.27}}, "ground_state": {"method": "r²SCAN+rVV10", "program": "our DFT code", "energy_above_hull_meV_per_atom": 0, "magnetic_order": "none"}, "notes_on_the_results": {"notes": ["Charges from +1 to −1 were calculated, in a supercell of 60 atoms whose images lie 10.1 Å apart. There, at one mean-value k-point, away from Γ, VASP relaxed ten defect structures with PBEsol, and then, with r²SCAN+rVV10, the best at each charge that the defect held. A relaxation stops, often at its first step in the second functional, once it is predicted to gain under 4 meV more in the first or 8 meV in the second, and that gain is counted. One that runs out of steps may have up to 50 meV left. The size correction (after Kumagai and Oba) uses a static permittivity of 5 to 20 by axis. Of three sites it is on the one that is lowest at a charge of −1, by 0.45 and 0.46 eV in PBEsol. Its other charges were started only there, and on another site its levels may differ.", "Aligned by the mean electrostatic potential, HSE06's valence-band top lies 0.29 eV below r²SCAN+rVV10's, and its conduction-band bottom 0.17 eV above r²SCAN+rVV10's, whose gap is 0.80 eV with the supercell's settings. These values leave out spin–orbit coupling, which narrows the ground state's gap by 0.02 eV. Unless it is said below, a deep level stays put while those edges move, so its depth changes by that edge's shift.", "At a charge of −1, it has 3 Te at 2.92 to 3.54 Å and 2 K at 3.52 Å, where Te had 3 Te at 2.85 to 3.53 Å and 2 K at 3.54 Å. At a charge of 0, with one unpaired electron and 50% of the atoms' spin on one Sb, it has 2 Te at 2.86 Å, where Te had 2 Te at 2.85 Å. At a charge of +1, it has 3 Te at 2.83 to 3.45 Å, where Te had 3 Te at 2.85 to 3.53 Å.", "At a charge of −1 the defect can capture a hole from the valence-band top, which frees 0.93 eV. The atoms then move, by 2.6 amu^½ Å in mass-weighted distance, and give 0.24 eV to phonons, so the emission peaks at 0.69 eV. Of that relaxation, 0.09 eV is the correction for the cell's size, mostly for the ions' polarisation beyond it. The motion and its forces are only those within the cell. By the forces that set off that motion, the phonons' mean energy is 14 meV, and so the Huang–Rhys factor is 17. That makes the band 0.14 eV wide at half its height in the cold, and 0.27 eV at 300 K. The two states' parabolas cross 0.50 eV up, which is the classical barrier to capture without light. Any error in HSE06's gap passes into these energies. Stiff modes rule the phonons' mean energy, so the Huang–Rhys factor is a lower bound. In our tests in GaN, this method's emission peaks were 0.15 to 0.9 eV too low.", "The energy at a charge of +1 turns on whether one of its orbitals shifts with a band edge from r²SCAN to HSE06, so neither that nor its levels are settled. Whether a charge more positive than 0 is stable isn't known, since that turns on an energy that this method can't give.", "These numbers aren't settled, and are only for information. With the Fermi level at the valence-band top, the formation energy came out at 0.48 eV at a charge of +1. Counted from the valence-band top, the runs put the level (+1/0) at 0.17 eV.", "The remaining notes are on the crystal's structure and ground state.", "Learned potentials relaxed some other structures of this formula and put them higher, and DFT didn't calculate them, so one may still be lower."]}, "run_times": {"this_property": ["Our DFT code, r²SCAN single point, 2 runs (20 atoms): 26 s (60 k-points) and 32 s (16 k-points) on 4 vCPUs.", "Our DFT code, r²SCAN single point with band energies, 2 runs (20 atoms, 36 k-points): 34 s (bands at 26 k-points) and 93 s (bands at 73 k-points) on 4 vCPUs (Intel Xeon 6975P-C).", "Our DFT code, HSE06 single point with band energies (20 atoms, 20 k-points, bands at 4 k-points): 6.3 min on 32 vCPUs (Intel Xeon).", "Our DFT code, r²SCAN single point with band energies (20 atoms, 32 k-points, bands at 4 k-points): 49 s on 4 vCPUs (Intel Xeon Platinum 8488C).", "Our DFT code, r²SCAN DFPT Γ-point phonons, permittivity and Born charges with their ground state (20 atoms, 36 k-points, 312-point k-mesh for the density and further k-points of its own for the field's response): 23 s on one H100 GPU.", "pydefect, finite-size charge corrections, 11 runs: 2 to 4 s each on 4 vCPUs (AMD EPYC), summing to 30 s.", "Its runs, timed or not, include those on the perfect crystal, and any on an element, but not those behind its hull of competing phases."]}}